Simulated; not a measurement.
{"material": "A monolayer of SnSe, of SnS's type, at +4% biaxial strain", "series": ["A monolayer of SnSe: the biaxial strain changes"], "method": "Plane-wave PAW DFT in VASP, with static nuclei and a dipole correction, for a free-standing layer. It's relaxed in r²SCAN+rVV10 at 500 eV and 10×10 k-points, and everything is relaxed again in each of r²SCAN, PBEsol and LDA. The strain is from each method's own relaxed lattice (positive is tensile), and is held. No larger cell was tried, so an antipolar or other form could lie lower. HSE06 gives single points on the r²SCAN+rVV10 structures, at 350 eV and 8×8 k-points. Levels are generalised Kohn–Sham ones, on the mesh and the lines of symmetry, or for HSE06 on its mesh and at the main method's edges and valleys. Spin–orbit coupling is left out unless it's named, and starts with spin were tried in r²SCAN+rVV10. The layer's type of structure is assumed, and it may never have been made in that form. The polar form is tested by shaking it and relaxing it again without symmetry, in one cell. A reversal is the same in every cell, on the polar form's lattice. Its path is a climbing-image elastic band without symmetry, by way of the lowest of several forms that lie midway between the polarities. Any other of those that lies under that band's top gets a band too, and the lowest top, to within 1%, is the barrier. It's tested for a lower way beside it, by its curvatures or, if it's a midway form, by a shake. HSE06's barrier is only the highest of its energies at the summits and wells of r²SCAN+rVV10's path, and not its own saddle's. Real layers switch by nuclei and moving walls, so the barrier gives no coercive field or Curie temperature. The FFT grids are set by hand, so that compared runs share them, and VASP warns wherever one is under its accurate size.", "definitions": "The layer has two puckered planes, in a rectangular cell of 4 atoms. Its polar shift is the metals' along x (armchair), against the chalcogens that they face across the layer. The polarisation is the dipole per area, from Berry phases on the straight way from no shift, and the effective charge is a metal's share of that dipole over the shift. The barrier is the top of the path over the polar form, with that form's lattice held.", "known_errors": ["Against measurements, r²SCAN+rVV10's mean absolute error, as a share of their mean, is 0.4% for lattice constants (16 values; 8% in changes between like cases, with 15 of 16 the right way; mark met); 21% for polar displacements in the types of NbOI₂ and CuInP₂S₆ (8 values, mostly too low; 33% in changes between like cases, with 5 of 5 the right way; mark missed); 5% for the metals' pairing in NbOI₂'s type (3 values, mostly too high; 16% in changes between like cases, with 3 of 3 the right way; mark met); and it's right on whether one cell is polar, antipolar or centred for 17 of 17 compounds (mark met). The marks are our own, and were set beforehand. Nearly all those measurements are of bulk crystals, and some at room temperature. They don't include the lattices of SnS, SnSe, GeS or GeSe, on which the methods differ far more.", "Polarisations and barriers weren't checked against measurements. In an early sample of these monolayers, r²SCAN+rVV10's barriers differ from the RPA's by 4.6% (4 cases, mostly above, and 8% at worst). A barrier depends steeply on the lattice. Repeats with other shakes and four times the search found no lower form, and moved the relaxed barriers by up to 0.2 meV a cell in SnS, GeSe and In₂Se₃, and 2.5 meV (0.9%) in CuInP₂S₆.", "In an early sample, Quantum ESPRESSO differs from VASP by 0.1% (2 cases, mostly below, and 0.8% at worst) in the polarisation, and 3.0% (2 cases, and 47% at worst) in the barrier. Each such percentage is the sum of the differences' sizes over the sum of the values'. A later case can differ by more than the sample's worst.", "Band edges and gaps weren't checked against measurements. These methods' gaps, HSE06's included, are usually under a free layer's quasiparticle gap."], "verdict": {"r²SCAN+rVV10": "The polar form is a local minimum.", "r²SCAN": "The polar form is a local minimum.", "PBEsol": "The polar form is a local minimum.", "LDA": "The polar form is a local minimum.", "methods_agree_on_whether_it_has_a_stable_polar_form": "yes"}, "form_relaxed_from_a_polar_start": {"r²SCAN+rVV10": {"lattice_A": [4.661, 4.343], "thickness_A": 2.84, "polar_shift_A": 0.509}, "r²SCAN": {"lattice_A": [4.793, 4.324], "thickness_A": 2.86, "polar_shift_A": 0.586}, "PBEsol": {"lattice_A": [4.406, 4.407], "thickness_A": 2.68, "polar_shift_A": 0.302}, "LDA": {"lattice_A": [4.365, 4.366], "thickness_A": 2.68, "polar_shift_A": 0.29}, "r²SCAN+rVV10_bonds_A": ["Sn: 1 Se at 2.69, 2 Se at 2.84, 2 Se at 3.58"], "tension_along_x_and_y_N_per_m": {"r²SCAN+rVV10": [1.13, 1.94], "r²SCAN": [0.97, 1.77], "PBEsol": [1.57, 2.27], "LDA": [1.79, 2.49]}, "polarisation_pC_per_m": {"r²SCAN+rVV10": 335.0, "r²SCAN": 362.0, "PBEsol": 227.0, "LDA": 228.0, "HSE06": 331.0}, "effective_charge_e": {"r²SCAN+rVV10": 4.2, "r²SCAN": 4.0, "PBEsol": 4.6, "LDA": 4.7, "HSE06": 4.1}, "gap_eV": {"r²SCAN+rVV10": 1.656, "r²SCAN": 1.784, "PBEsol": 1.017, "PBEsol with spin–orbit coupling": 0.986, "LDA": 0.96, "HSE06": 1.929}, "valence_and_conduction_edges_against_the_vacuum_above_eV": {"r²SCAN+rVV10": [-5.071, -3.414], "r²SCAN": [-5.138, -3.355], "PBEsol": [-4.722, -3.705], "PBEsol with spin–orbit coupling": [-4.715, -3.729], "LDA": [-4.854, -3.894], "HSE06": [-5.207, -3.278]}, "their_places": {"r²SCAN+rVV10": ["0.76 of the way from Γ to X", "0.80 of the way from Γ to X"], "PBEsol with spin–orbit coupling": ["0.80 of the way from Γ to X", "0.80 of the way from Γ to X"], "HSE06": ["0.76 of the way from Γ to X", "0.80 of the way from Γ to X"]}}, "other_forms'_energies_on_that_lattice_meV_per_cell": {"with no polar shift": {"r²SCAN+rVV10": 198.42, "r²SCAN": 306.07, "PBEsol": 29.38, "LDA": 27.58, "HSE06": 180.12}, "with the shift turned along y": {"r²SCAN+rVV10": 132.25, "r²SCAN": 227.3, "PBEsol": "relaxes to the polar form", "LDA": "relaxes to the polar form"}, "with the cell's two metals shifted opposite ways": {"r²SCAN+rVV10": 91.77, "r²SCAN": 102.79, "PBEsol": 29.32, "LDA": "relaxes to no shift"}, "relaxed from a start with the two planes slid opposite ways, and the metals close together between the chalcogens": {"r²SCAN+rVV10": 172.12, "r²SCAN": 122.18, "PBEsol": 278.24, "LDA": 299.16}}, "reversal_with_the_lattice_held": {"barrier_meV_per_cell": {"r²SCAN+rVV10": 122.72, "r²SCAN": 179.17, "PBEsol": 5.81, "LDA": 5.53, "HSE06": 110.21}, "methods_agree_that_the_top_is_above_the_polar_form": "yes", "route": {"r²SCAN+rVV10": "By the form with the cell's two metals shifted opposite ways, with a top on each side of that.", "r²SCAN": "By the form with the cell's two metals shifted opposite ways, with a top on each side of that.", "PBEsol": "By the form with the shift turned along y, with a top on each side of that.", "LDA": "By the form with the shift turned along y, with a top on each side of that."}, "r²SCAN+rVV10_path": {"note": "The second half is the first one's image.", "distance_over_all_atoms_A": [0.0, 0.2, 0.4, 0.62, 0.78, 0.97], "energy_meV_per_cell": [0.0, 40.0, 97.4, 122.7, 109.2, 91.8], "polar_shift_A": [0.51, 0.41, 0.29, 0.14, 0.05, 0.0], "bonds_at_the_top_A": ["Sn: 1 Se at 2.67, 1 Se at 2.86, 1 Se at 3.11, 1 Se at 3.30, 1 Se at 3.52", "Sn: 1 Se at 2.68, 1 Se at 2.85, 1 Se at 2.92, 1 Se at 3.49, 1 Se at 3.55"], "largest_force_left_at_the_top_eV_per_A": 0.017}}, "r²SCAN+rVV10_structure_relaxed_from_a_polar_start": {"cell_A": [[4.6606, 0.0, 0.0], [0.0, 4.3428, 0.0], [0.0, 0.0, 17.0]], "fractional_positions": {"Sn": "0.0999 0.0000 0.5836; 0.5999 0.5000 0.4164", "Se": "0.4908 0.5000 0.5715; 0.9908 0.0000 0.4285"}}, "run_times": ["r²SCAN+rVV10 relaxation in VASP, 9 runs (4 atoms): 309 to 598 s each on 16 vCPUs (AMD EPYC, Intel Xeon).", "r²SCAN+rVV10 single point and bands in VASP (4 atoms): 105 s on 32 vCPUs (AMD EPYC).", "r²SCAN+rVV10 elastic band in VASP, 2 runs (4 atoms): 515 to 1,949 s each on 32 vCPUs (AMD EPYC, Intel Xeon).", "r²SCAN+rVV10 Berry phases in VASP (4 atoms): 409 s on 32 vCPUs (AMD EPYC).", "r²SCAN relaxation in VASP, 8 runs (4 atoms): 203 to 600 s each on 16 vCPUs (AMD EPYC, Intel Xeon).", "r²SCAN single point and bands in VASP (4 atoms): 126 s on 32 vCPUs (AMD EPYC).", "r²SCAN elastic band in VASP (4 atoms): 1,720 s on 32 vCPUs (AMD EPYC).", "r²SCAN Berry phases in VASP (4 atoms): 313 s on 32 vCPUs (AMD EPYC).", "PBEsol relaxation in VASP, 6 runs (4 atoms): 104 to 429 s each on 8 vCPUs (AMD EPYC, Intel Xeon).", "PBEsol single point and bands in VASP (4 atoms): 192 s on 16 vCPUs (AMD EPYC).", "PBEsol single point and bands with spin–orbit coupling in VASP (4 atoms): 275 s on 32 vCPUs (AMD EPYC).", "PBEsol relaxation in VASP, 2 runs (4 atoms): 243 to 384 s each on 16 vCPUs (AMD EPYC).", "PBEsol elastic band in VASP (4 atoms): 412 s on 32 vCPUs (Intel Xeon).", "PBEsol Berry phases in VASP (4 atoms): 163 s on 16 vCPUs (AMD EPYC).", "LDA relaxation in VASP, 6 runs (4 atoms): 85 to 370 s each on 8 vCPUs (AMD EPYC, Intel Xeon).", "LDA single point and bands in VASP (4 atoms): 102 s on 16 vCPUs (AMD EPYC).", "LDA relaxation in VASP, 2 runs (4 atoms): 270 to 322 s each on 16 vCPUs (AMD EPYC).", "LDA elastic band in VASP (4 atoms): 477 s on 32 vCPUs (AMD EPYC).", "LDA Berry phases in VASP (4 atoms): 323 s on 16 vCPUs (AMD EPYC).", "HSE06 single point in VASP, 4 runs (4 atoms): 417 to 1,075 s each on 32 vCPUs (AMD EPYC, Intel Xeon).", "r²SCAN+rVV10 single points with spin in VASP, 2 runs (4 atoms): 418 to 442 s each on 16 vCPUs (Intel Xeon).", "HSE06 Berry phases in VASP (4 atoms): 537 s on 16 vCPUs (Intel Xeon)."]}